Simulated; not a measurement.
{"formula": "Cu2Ge(PO4)2(OH)2·4H2O", "space_group": "P2_1/c", "property": "refractive index and optical absorption", "method": {"name": "r²SCAN by independent particles, moved to HSE06's gap, without excitons, local fields, phonons or spin–orbit coupling", "program": "dft", "known_error": "We have no test on magnets, and in our tests on 54 other crystals with direct gaps over 1.2 eV, it missed the refractive index measured below the gap by 3% on average."}, "notes": ["The onsets share the error of HSE06's gap. In our tests on nine magnetic oxides of copper, HSE06's gap was always wider than the measured one, by 1.4 eV on average.", "Coordinates of k are in the reciprocal axes of the conventional cell.", "The remaining notes are on the crystal's structure and ground state.", "r²SCAN can choose the wrong magnetic order, or give one to a crystal that really has none."], "caution": "Some of these results are doubtful; see the notes after them.", "values": {"refractive_index_at_long_wavelengths": 1.57, "electronic_permittivity": 2.47, "refractive_index_at_589_nm": 1.58, "refractive_index_at_589_nm_by_polarisation": {"along b": 1.56, "at 6° from c": 1.59, "nearly perpendicular to the bc plane": 1.6}, "birefringence_at_long_wavelengths": 0.043, "birefringence_at_589_nm": 0.045, "abbe_number": 70, "onset_of_direct_absorption_at_1_per_μm_eV": 5.2, "onset_above_band_gap_eV": 0.55, "onset_of_direct_absorption_at_10_per_μm_eV": 6.24, "direct_absorption_at_589_nm_per_μm": 0, "efficiency_of_an_ideal_solar_cell_0.5_μm_thick_by_direct_absorption_percent": 0.0}, "structure": {"cell": {"a": 5.088, "b": 8.466, "c": 13.275, "beta": 111.08}, "sites": [["Cu", "4e", 0.0296, 0.0531, 0.2663], ["Ge", "2a", 0, 0, 0], ["H", "4e", 0.0075, 0.1308, 0.4413], ["H", "4e", 0.2661, 0.7355, 0.8861], ["H", "4e", 0.2971, 0.5828, 0.1294], ["H", "4e", 0.353, 0.0418, 0.1689], ["H", "4e", 0.4563, 0.7002, 0.8211], ["P", "4e", 0.3989, 0.173, 0.901], ["O", "4e", 0.0978, 0.5513, 0.1106], ["O", "4e", 0.1506, 0.0665, 0.1427], ["O", "4e", 0.1979, 0.1681, 0.9652], ["O", "4e", 0.2633, 0.6939, 0.8173], ["O", "4e", 0.2965, 0.6485, 0.5173], ["O", "4e", 0.3314, 0.0441, 0.8151], ["O", "4e", 0.3813, 0.1604, 0.354]], "relaxed_in": "r²SCAN", "starting_structure": "a calculated one from the Materials Project"}, "ground_state": {"method": "r²SCAN", "program": "dft", "energy_above_hull_meV_per_atom": 0, "magnetic_order": "antiferromagnetic", "kind_of_order_is_decided_in_this_method": false}, "notes_on_the_results": {"notes": ["Every transition is moved up by 2.94 eV, which makes the least direct gap 4.74 eV, as in HSE06. The band gap in HSE06 is 4.65 eV, and without phonons nothing is absorbed between the two.", "The transition across r²SCAN's least direct gap, at the zone-boundary point k = (0.5, 0, 0), is forbidden or nearly so: its Kane energy 2|p|²/m is under 0.01 eV. No transition at that point up to 3.0 eV higher has a mean Kane energy of 1 eV.", "Direct absorption that is under 1 per μm, but can still matter in a thick piece, begins at the least direct gap of 4.74 eV.", "The polarisations' onsets lie close together: their spread, from where one reaches 1 per μm to where all do, is 0.04 eV.", "Up to 12 eV, the mean ε₂, smoothed by 0.1 eV, has peaks of 0.88 at 6.9 eV, 0.55 at 8.0 eV, 0.59 at 8.5 eV and 1.0 at 10.2 eV.", "The shift exceeds the gap that it corrects, so the strength of the absorption near the edge is uncertain. Where that absorption is strong, the index is uncertain too, even at long wavelengths. In a magnet one shift for all transitions is crude, and those within an ion's own shell, which colour many such crystals, are missing.", "The remaining notes are on the crystal's structure and ground state.", "The magnetic order is undecided, since the lowest states are too close to rank with confidence.", "The gap depends on the order: in r²SCAN and on the same k-points, another state, with a net moment of 1.0 μB per formula unit, has a gap that is 0.23 eV narrower.", "Without a U, the gap in r²SCAN of a compound with moments on an open d shell can be several times too narrow."]}, "run_times": {"this_property": ["HSE06 single point with band energies (58 atoms, 16 k-points, bands at 4 k-points, spin-polarised): 79 s on 32 vCPUs (AMD EPYC).", "r²SCAN single point with independent-particle optics (58 atoms, 72 k-points, 36-point k-mesh for the optics, 290 bands, k·p interpolation between the k-points, spin-polarised): 3.2 min on 16 vCPUs (AMD EPYC).", "r²SCAN single point with independent-particle optics (58 atoms, 72 k-points, 1 k-point for the optics, 74 empty bands, spin-polarised): 2.6 min on 16 vCPUs (AMD EPYC).", "Together these used 2.2 vCPU-hours."]}}